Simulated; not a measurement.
{"step": "cyclo[CH(CH3)CH2CH2CH2CH2]* → cyclo[C(CH3)CH2CH2CH2CH2]* + H*", "face": "ScSi(010)", "about": "Part of a network of reactions for the thermal atomic layer deposition of ScSi on itself. The slab was cut from the crystal at rev-vdW-DF2's lattice (a = 3.975, b = 9.870, c = 3.658 Å), and is 7.6 Å thick, with its lowest 50% of atoms held and Sc and Si outermost. In rev-vdW-DF2 it had the lowest surface energy of 26 endings of 9 low-index faces that aren't polar, each in its smallest cell, at chemical potentials midway between those of the film's equilibria with its two neighbouring solids. In rev-vdW-DF2's tests of this slab with Cl, CO and an adatom, a finer k-mesh than the energies' moved an energy of adsorption by up to 0.01 eV (0.6%), a wider cell (where the site was the same) by 0.007 eV (0.3%), and more held layers by 0.02 eV (1.1%), where the percentages are of those energies' mean size. Its low work function can bring the program's warning of density in the vacuum, but 7.5 Å more vacuum moved the energies of HN(CH₃)₂, CH₃ and Br by at most 0.001 eV (0.1% of their binding).", "method": "Plane-wave PAW DFT in our DFT code. rev-vdW-DF2 made the structures and vibrations, from starts that learned potentials proposed, and r²SCAN+rVV10, optB88-vdW and RPBE are single points on those structures. optB88-vdW is close kin to rev-vdW-DF2, so their agreement shows little, and RPBE has no dispersion, so it binds large fragments too weakly. A star marks what is adsorbed. Each fragment is alone in its cell on a clean face, where a film that grows is crowded and rough. Energies are electronic, with no zero-point energy unless they say so. The slab is Sc32Si32, with its lowest 32 atoms held, in a cell of 1.16 nm² by 27.5 Å, with a dipole correction. Its k-mesh is 2×2 shifted for structures and 3×3 for energies, which are extrapolated from a Gaussian smearing of 0.2 eV. Each energy had a search for lower electronic states. rev-vdW-DF2's also tested for a magnet, and the other methods have spin only where it found one. Wavenumbers are with the slab held still, so by the reduced mass the stretch of a bond to one of its atoms is too low, by up to about half where that atom is much the lighter. Reactants and products are each at their lowest found, and apart, from runs that aren't among those timed here. Free molecules and solids were relaxed in rev-vdW-DF2 too, in cells and meshes of their own, and each method has one cutoff for them and the slab. Atoms count as bonded within 1.22 times the sum of their covalent radii plus 0.1 Å, and hollows of different stacking aren't told apart.", "search": "The learned potential PET-MAD began 18 scans and 40 guesses with the bonds half made, and refined the lowest, which it also tried at 24 other places. Another learned potential climbed from 32 copies of the lowest tops. DFT tried 3 of the lowest paths, and a lower one may exist. Moves between sites and conformers are taken to be faster than the step. One calculator jumped between all these structures, which is the likely cause of any warning on its trajectory's energy.", "known_errors": ["Against 15 barriers of small molecules on Ru, Rh, Ir and NiAl, derived from measurements (three are those of functionals that match molecular beams, one of them RPBE), the mean absolute error was 0.41 eV (46% of the mean size) in rev-vdW-DF2, 0.50 (55%) in r²SCAN+rVV10, 0.35 (39%) in optB88-vdW and 0.16 (18%) in RPBE. On average rev-vdW-DF2 put the 7 from the gas 0.56 eV (77%) too low, the 5 splittings on the surface 0.29 eV (31%) too low and the 3 recombinations 0.28 eV (22%) too high. In rev-vdW-DF2, 29 differences between them of over 0.2 eV (0.87 on average) were 58% off, and 86% had the right sign. So rev-vdW-DF2 missed our pass mark (0.2 eV and 25%, with differences under 50% off and 85% right in sign). RPBE met it. Trends between faces are barely tested. No measured case had a halogen, a precursor or a large ligand, or was on Mo or a silicide.", "A random 162 steps were searched again on PET-MAD alone, about three times as hard and from another seed. In rev-vdW-DF2 its top was over 0.1 eV lower (about 14% of a typical barrier) in 24, and that much higher in 11. Only 10 of the lower ones were converged saddles that lead to the products, and those were at most 0.5 eV lower.", "As a test of the program alone, VASP made r²SCAN+rVV10 single points on the same structures for 1099 steps of smaller fragments without spin. Its barriers differed from our DFT code's by a mean 0.004 eV (0.6% of their mean size), and by at most 0.03."], "outcome": "The top is a saddle that was converged on DFT's forces, with a negative curvature along its mode. DFT relaxations from its two sides gave the structures before and after it. Those could stop at 0.05 eV/Å, so either may be a shelf and no true minimum.", "top_above_the_reactants_eV": {"rev-vdW-DF2": 1.1, "r²SCAN+rVV10": 1.21, "optB88-vdW": 1.14, "RPBE": 1.46, "range": "0.36 eV, 29% of their mean size (0.11 eV without RPBE)"}, "top_above_the_free_molecule_eV": {"rev-vdW-DF2": 0.44, "r²SCAN+rVV10": 0.49, "optB88-vdW": 0.39, "RPBE": 1.62, "range": "1.23 eV, 167% of their mean size (0.10 eV without RPBE)", "signs": "agree"}, "reaction_energy_eV": {"rev-vdW-DF2": 0.05, "r²SCAN+rVV10": 0.07, "optB88-vdW": 0.02, "RPBE": 0.39, "range": "0.37 eV, 279% of their mean size (0.05 eV without RPBE)", "signs": "too near zero to tell"}, "rates": {"about": "By transition-state theory, at kT/h over the highest in free energy of the top and the two sides, with no tunnelling, diffusion or count of equivalent paths. Where two fragments meet, a constant is per site, and is to be multiplied by both coverages. The adsorbate's atoms vibrate harmonically on a rigid slab, with imaginary modes and those under 50 cm⁻¹ raised to that, which understates the entropy of what is loosely bound.", "°C": [200, 300, 400], "forward": {"rev-vdW-DF2_zero_point_change_to_the_top_eV": -0.24, "rev-vdW-DF2_prefactor_over_the_top_at_300_°C_per_s": "2.1e+12", "log10_rate_constant_per_s": {"rev-vdW-DF2": [3.1, 4.7, 5.9], "r²SCAN+rVV10": [1.9, 3.8, 5.1], "optB88-vdW": [2.7, 4.4, 5.6], "RPBE": [-0.8, 1.5, 3.2], "range": [3.9, 3.2, 2.7], "range_without_RPBE": [1.2, 0.9, 0.8]}}, "backward": {"rev-vdW-DF2_zero_point_change_to_the_top_eV": -0.02, "rev-vdW-DF2_prefactor_over_the_top_at_300_°C_per_s": "9.8e+12", "log10_rate_constant_per_s": {"rev-vdW-DF2": [2.0, 3.9, 5.3], "r²SCAN+rVV10": [1.1, 3.2, 4.7], "optB88-vdW": [1.3, 3.4, 4.8], "RPBE": [1.8, 3.8, 5.2], "range": [0.9, 0.7, 0.6], "range_without_RPBE": [0.9, 0.7, 0.6]}}, "from_the_gas": {"about": "Of an ideal gas that is trapped at every collision, and then either leaves or takes this step, on 15 sites a nm².", "collisions_per_site_and_s_at_10_Pa": [8800.0, 8000.0, 7400.0], "log10_chance_per_collision": {"rev-vdW-DF2": [-7.7, -7.1, -6.6], "r²SCAN+rVV10": [-8.2, -7.5, -7.0], "optB88-vdW": [-7.2, -6.7, -6.3], "RPBE": [-20.3, -17.5, -15.5], "range": [13.1, 10.8, 9.2], "range_without_RPBE": [1.0, 0.8, 0.7]}}}, "in_rev-vdW-DF2": {"apart": {"cyclo[CH(CH3)CH2CH2CH2CH2]*": "C to 1 Sc; H to 1 Sc", "cyclo[C(CH3)CH2CH2CH2CH2]*": "C to 1 Sc (×3); C to 2 Sc", "H*": "H to 2 Sc"}, "along_the_path": {"before": {"eV_against_the_top_on_the_structures_mesh": -0.98, "parting_C5–H6_Å": 1.12, "bonded": "no bond to the slab"}, "top": {"eV_against_the_top_on_the_structures_mesh": 0.0, "parting_C5–H6_Å": 1.73, "bonded": "C to 1 Sc (×2); H to 1 Sc and 1 Si; H to 1 Sc"}, "after": {"eV_against_the_top_on_the_structures_mesh": -0.54, "parting_C5–H6_Å": 3.06, "bonded": "C to 1 Sc (×2); C to 2 Sc; H to 2 Sc; H to 1 Sc"}}, "at_the_top": {"bonds_to_the_slab_Å": {"C5–Sc(s)": [2.44], "H6–Si(s)": [1.83], "H6–Sc(s)": [1.94], "C16–Sc(s)": [2.65], "H18–Sc(s)": [2.13]}, "own_bonds_Å": {"C1–C5": 1.52, "C5–C7": 1.53, "C7–C10": 1.53, "C10–C13": 1.53, "C5–C16": 1.54, "C13–C16": 1.54}, "bader_charge_e": -0.83, "bader_charges_e": {"C1": -0.04, "C5": -0.2, "C7": 0.04, "C10": 0.03, "C13": 0.04, "C16": -0.04}, "work_function_eV": {"clean": 2.93, "with_it": 2.77}, "d_band_centre_of_the_bonded_atoms_when_clean_eV": 1.38, "largest_move_of_a_slab_atom_Å": 0.18, "wavenumbers_cm-1": "837i 45 53 71 105 150 189 235 269 291 368 422 540 576 718 753 805 839 872 892 909 970 985 1010 1034 1079 1127 1148 1171 1206 1211 1269 1280 1296 1306 1308 1371 1419 1425 1434 1446 1474 1497 2510 2765 2832 2845 2867 2882 2913 2916 2935 2969 2987", "structure_Å": "C1 0.00 0.00 2.56; H2 -0.20 0.99 2.07; H3 0.92 -0.46 2.15; H4 0.22 0.23 3.62; C5 -1.19 -0.93 2.40; H6 -1.92 -0.25 0.99; C7 -2.40 -0.52 3.26; H8 -3.02 0.27 2.78; H9 -2.06 -0.10 4.23; C10 -3.16 -1.83 3.49; H11 -3.86 -1.78 4.34; H12 -3.75 -2.08 2.59; C13 -2.04 -2.85 3.70; H14 -2.36 -3.89 3.52; H15 -1.67 -2.80 4.74; C16 -0.92 -2.40 2.74; H17 0.09 -2.54 3.18; H18 -0.89 -3.13 1.87; Sc(s) -1.29 -1.90 0.17; Si(s) -1.50 0.78 -0.47"}}, "notes": ["In RPBE the reactant lies above the free molecule at this structure, so that method's rates here mean little.", "No barrier was sought between the gas and its adsorbed state."], "run_times": ["a search for a fragment's poses with the learned potential PET-MAD (82 atoms): 506 s on 16 vCPUs (AMD EPYC).", "a search for a step's saddles with the learned potential PET-MAD (82 atoms): 1,077 s on 16 vCPUs (AMD EPYC).", "rev-vdW-DF2 search for a saddle and its ends in our DFT code, with the learned potential PET-MAD choosing the steps (82 atoms): 1,094 s on 16 vCPUs (Intel Xeon).", "rev-vdW-DF2 relaxation of a slab in our DFT code (64 atoms): 66 s on 16 vCPUs (Intel Xeon).", "rev-vdW-DF2 single point on a slab in our DFT code, with a search for lower electronic states, 3 runs (64 to 82 atoms): 44 to 457 s each on 16 vCPUs (AMD EPYC, Intel Xeon).", "r²SCAN+rVV10 single point on a slab in our DFT code, with a search for lower electronic states, 2 runs (64 to 82 atoms): 248 to 309 s each on 16 vCPUs (Intel Xeon).", "optB88-vdW single point on a slab in our DFT code, with a search for lower electronic states, 2 runs (64 to 82 atoms): 57 to 167 s each on 16 vCPUs (Intel Xeon).", "RPBE single point on a slab in our DFT code, with a search for lower electronic states, 2 runs (64 to 82 atoms): 38 to 55 s each on 16 vCPUs (AMD EPYC).", "searches for saddles and their ends with a learned potential, and not DFT (82 atoms): 19 s on one shared H100.", "rev-vdW-DF2 force constants of an adsorbate by finite differences in our DFT code, 3 runs (82 atoms): 496 to 1,573 s each on 16 vCPUs (AMD EPYC, Intel Xeon)."]}